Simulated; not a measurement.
{"material": "amorphous As₅₀S₅₀", "nominal_atomic_percent": {"As": 50.0, "S": 50.0}, "how_its_cells_were_made": "A learned potential (a NEP) cooled 6 melts of about 100 atoms (starting temperature 1200 K) at 0.7 K/ps, under 0.3 GPa, and another, PET-MAD, annealed them. VASP, in r²SCAN+rVV10 without spin, then relaxed each glass's atoms and volume at 0 K. The melts were cooled under a load, which was chosen to bring six trial glasses near their measured densities. So fast a quench leaves more disorder than a real glass has, and the composition may really crystallise or unmix.", "cell": "Number 2 of 6. One cell's values scatter about the glass's.", "atoms_in_the_cell": {"As": 50, "S": 50}, "structure": {"method": "A learned potential's quench, last relaxed in r²SCAN+rVV10 by our DFT code.", "cubic_cell_side_angstrom": 13.87, "positions_angstrom": {"As": [[4.5, 9.84, 6.34], [13.22, 8.52, 6.81], [13.36, 0.14, 0.07], [3.46, 6.48, 5.71], [2.75, 7.48, 9.57], [10.02, 0.79, 1.23], [9.49, 4.19, 10.57], [7.22, 1.96, 8.6], [11.07, 8.28, 4.3], [3.35, 12.07, 6.67], [7.92, 0.14, 13.85], [12.26, 5.03, 3.02], [3.51, 8.64, 0.58], [13.67, 3.17, 6.26], [0.35, 7.73, 1.62], [8.83, 10.88, 7.78], [1.84, 13.85, 9.83], [8.51, 0.66, 10.36], [6.68, 8.19, 8.68], [9.15, 3.28, 7.69], [11.81, 1.55, 6.7], [0.54, 1.12, 2.92], [10.78, 6.5, 1.0], [9.48, 10.04, 0.86], [7.02, 1.95, 1.47], [5.12, 11.39, 0.59], [6.84, 12.48, 8.12], [12.9, 7.72, 9.18], [12.24, 5.08, 6.79], [7.93, 5.3, 13.28], [6.74, 2.18, 4.88], [10.63, 2.31, 4.61], [10.62, 4.82, 4.82], [3.58, 2.45, 3.74], [9.81, 12.12, 12.3], [12.87, 2.89, 3.88], [9.02, 10.64, 4.14], [3.11, 12.91, 0.53], [5.0, 0.96, 6.33], [0.09, 9.15, 10.96], [6.65, 6.27, 5.71], [11.02, 10.71, 10.56], [13.81, 12.54, 7.08], [3.18, 3.39, 9.83], [4.31, 1.33, 12.42], [11.57, 5.22, 11.42], [5.24, 6.12, 11.31], [2.26, 2.87, 12.06], [2.72, 5.49, 1.87], [10.43, 7.4, 11.28]], "S": [[3.44, 13.13, 12.16], [0.72, 1.53, 11.15], [0.9, 5.77, 0.54], [8.35, 9.5, 9.5], [8.1, 0.33, 7.26], [12.56, 13.64, 5.49], [8.5, 6.51, 1.22], [5.09, 9.87, 8.54], [4.35, 10.02, 12.83], [11.25, 10.47, 3.61], [3.07, 6.57, 11.69], [2.67, 8.51, 6.42], [6.97, 0.58, 3.28], [0.83, 0.59, 7.87], [10.48, 12.06, 8.82], [11.22, 4.68, 13.59], [10.96, 8.45, 6.58], [7.51, 8.21, 6.61], [3.77, 1.15, 9.53], [13.19, 11.3, 10.75], [5.48, 3.74, 3.85], [11.04, 11.6, 0.27], [9.12, 2.86, 1.59], [5.1, 7.18, 4.29], [13.0, 13.38, 2.25], [3.22, 2.3, 5.94], [10.7, 2.73, 9.26], [8.35, 10.43, 12.8], [4.63, 13.0, 5.02], [6.94, 12.86, 10.35], [8.15, 11.37, 2.24], [1.95, 4.05, 3.48], [11.3, 8.1, 13.23], [4.37, 9.97, 2.2], [8.24, 6.93, 11.67], [11.34, 1.06, 13.28], [0.6, 1.99, 0.83], [4.22, 1.0, 0.85], [5.7, 5.78, 13.51], [7.86, 1.74, 12.25], [5.29, 3.93, 10.53], [2.15, 7.38, 3.01], [1.32, 9.36, 0.39], [1.46, 11.82, 5.49], [0.75, 6.34, 9.4], [8.86, 8.36, 3.82], [5.07, 5.85, 7.27], [8.88, 5.32, 8.66], [13.72, 6.55, 5.84], [2.05, 9.58, 9.91]]}}, "density": {"method": "The volume that VASP's r²SCAN+rVV10 gave after the learned potential's quench.", "known_error": "It was about 4% under the measured density in 32 chalcogenide glasses and films.", "g_per_cm3": 3.33}, "thermal_conductivity": {"method": "Calculated by the harmonic theory of Allen and Feldman, in r²SCAN+rVV10 without spin, by our plane-wave PAW DFT code. That relaxed the cell's atoms again at its volume, to 0.003 eV/Å, and found its force constants by perturbation theory, at 300 eV and Γ. They were interpolated to 4×4×4 wavevectors, with the long-ranged forces of the Born charges. A mode's diffusivity sums its couplings to the others by the heat flux, and we gave that sum's delta function a Gaussian's standard deviation of 0.55 meV, which is four spacings of the lower half of the modes. The modes have Bose–Einstein statistics, and the structure is frozen at every temperature. Anharmonicity, the long free paths of sound waves, any electrons' heat and a film's interfaces are left out.", "known_error": "It usually reads low, and it failed its check on changes. For about 35 chalcogenide glasses and films at room temperature, it gave a median of about 0.75 of the measured value, and 0.6 to 1.15 for eight in ten. Most bulk selenides read about 0.7, as did Ge₂Sb₂Te₅, the best-measured film, while one laboratory's films and two Te-rich glasses mostly read high. It followed the changes among bulk Ge–Ga–Se glasses, but among like tellurides it did worse than assuming none. Other temperatures are unchecked, and many such glasses soften or crystallise below 600 K.", "at_300_k_w_per_m_k": 0.159, "along_x_y_and_z_at_300_k_w_per_m_k": [0.155, 0.155, 0.167], "by_temperature_w_per_m_k": {"100 K": 0.132, "150 K": 0.145, "200 K": 0.152, "250 K": 0.156, "300 K": 0.159, "400 K": 0.161, "500 K": 0.163, "600 K": 0.164}}, "dielectric_response": {"method": "Perturbation theory in r²SCAN+rVV10 by our DFT code, on one shifted k-point, with the ions' part from the harmonic modes at Γ. One soft mode can dominate that part in a cell.", "known_error": "These weren't checked against measurements, and defect levels in a quenched cell's gap can inflate them. In 99 chalcogenide cells the electronic constant was a median 6% above that of a method in VASP, and the static one 9%.", "electronic_dielectric_constant": 6.97, "static_dielectric_constant": 9.57, "mean_born_charges_e": {"As": 1.32, "S": -1.32}}, "run_times": ["r²SCAN+rVV10 relaxation, perturbation theory with a field and Allen–Feldman sums in our DFT code (100 atoms): 672 s on 16 vCPUs (AMD EPYC)."]}